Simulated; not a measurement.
{"formula": "BaMnPF", "space_group": "P4/nmm", "property": "band gap and magnetic moments under pressure", "method": {"name": "r²SCAN, from cells of slightly less and more volume with the shape and atoms relaxed, at 0 K", "program": "dft", "known_error": "In our tests of r²SCAN on nine mostly stiff crystals without moments, the gap's dE/d ln V was on average 1.0 eV from the measured one and its dE/dP 7 meV per GPa, though a soft crystal's error per GPa can be many times that, and those tests say nothing of a magnet's slopes."}, "notes": ["The remaining notes are on the crystal's structure and ground state.", "r²SCAN can choose the wrong magnetic order, or give one to a crystal that really has none."], "caution": "The crystal's structure or ground state is in some doubt; see the notes after the results.", "structure": {"origin_choice": 2, "cell": {"a": 4.166, "c": 9.523}, "sites": [["Ba", "2c", 0.25, 0.25, 0.3329], ["Mn", "2a", 0.75, 0.25, 0], ["P", "2c", 0.25, 0.25, 0.8593], ["F", "2b", 0.75, 0.25, 0.5]], "relaxed_in": "r²SCAN", "starting_structure": "a measured one from the Crystallography Open Database"}, "values": {"gap_slope_with_pressure_meV_per_GPa": -31.2, "gap_slope_with_log_volume_eV": 1.79, "least_direct_gap_slope_with_log_volume_eV": 1.61, "log_moment_slope_with_log_volume": 0.37, "hydrostatic_bulk_modulus_GPa": 57.3}, "ground_state": {"method": "r²SCAN", "program": "dft", "energy_above_hull_meV_per_atom": 0, "band_gap_eV": 1.23, "magnetic_order": "antiferromagnetic"}, "notes_on_the_results": {"notes": ["With 2% less and more volume (steps of 0.02 in ln V), and the shape and atoms relaxed, in the same magnetic order, the pressure changes by +1.20 and −1.10 GPa, which is a bulk modulus of 57.3 GPa. Each 1% of volume changes a by 0.32% and c by 0.35%.", "The r²SCAN gap changes by −37 meV when squeezed and by +35 meV when stretched, so dE/d ln V is 1.79 eV and dE/dP is −31.2 meV per GPa.", "The least direct gap changes by −33 meV when squeezed and by +32 meV when stretched, so its dE/d ln V is 1.61 eV and its dE/dP is −28.1 meV per GPa.", "The integral of the spin density's size, which is 1.09 μB per atom, changes by −0.75% when squeezed and by +0.72% when stretched, so d ln m/d ln V is 0.37.", "The remaining notes are on the crystal's structure and ground state.", "Without a U, the gap in r²SCAN of a compound with moments on an open d shell can be several times too narrow."]}, "run_times": {"this_property": ["r²SCAN relaxation in a fixed cell, 5 runs (8 atoms, 256 k-points, spin-polarised): from 8 s (1 step) to 18 s (3 steps) on 16 vCPUs (AMD EPYC), summing to 62 s.", "r²SCAN single point with band energies, 3 runs (8 atoms, 256 k-points, bands at 30 k-points, spin-polarised): 27 to 29 s each on 4 vCPUs (AMD EPYC), summing to 85 s.", "Together these used 22 vCPU-minutes."]}}